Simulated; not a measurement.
{"formula": "Pd6Cu5Zn", "space_group": "Cmmm", "property": "orbital make-up of the electronic states", "method": {"name": "r²SCAN, with Löwdin's projections of the states", "program": "our DFT code", "known_error": "In our tests on 61 crystals, our DFT code and VASP agreed within 0.05 eV on a centre and 1 point on a share nine times in ten, but another choice of orbitals often changes a share by 10 to 60% of itself, and typically moves a centre by 0.1 eV, or by 0.3 for an early metal's d and 0.7 for a metal's p."}, "notes": ["Our DFT code projects the states on free atoms' orbitals, made orthogonal by Löwdin's method, and our own script averages over energy, so counts and shares are approximate.", "A shell's centre is the mean energy of the middle 80% of its filled states, over all its element's atoms, and its marks are the means around their 10% and 90% points. Its count includes its share of the bonds, so a formally empty shell has one too.", "In our tests against measurement (in arXiv:1505.05245 and arXiv:2007.11150), r²SCAN put the d states of Zn and Cd 1.6 to 3.2 eV too high.", "Energies are from the Fermi level, and states are counted down to −12 eV, or −17 for Zn 3d. A shell may have gaps between its marks, so its centre is a mean and needn't be a level. Weight in a distant band can pull a mark far out, and the centre too.", "Densities of states are of both spins, and are converged to about 5%, except beside narrow peaks and in dips. Those at the Fermi level are averaged over about 0.1 eV, so beside a steep edge they take in its tail.", "The rest of the states lies in shells that aren't named, such as most elements' outer s, or in no orbital, as between the atoms. Most metals' empty p shells aren't projected on, so their neighbours' counts and shares take in part of that weight."], "values": {"filled_shells": {"Pd 4d": {"electrons_per_atom": 9.5, "centre_eV": -2.57, "lower_mark_eV": -4.5, "upper_mark_eV": -0.7}, "Cu 3d": {"electrons_per_atom": 9.8, "centre_eV": -2.02, "lower_mark_eV": -3.8, "upper_mark_eV": -0.8}, "Zn 3d": {"electrons_per_atom": 10.0, "centre_eV": -6.96, "lower_mark_eV": -7.0, "upper_mark_eV": -6.1}}, "states_at_the_fermi_level_per_eV_per_atom": 0.24, "mean_states_per_eV_per_atom_in_ranges_from_the_fermi_level": {"−1.5 to 0 eV": 2.15, "−0.3 to 0 eV": 0.4, "0 to 0.3 eV": 0.22, "0 to 1.5 eV": 0.23}, "shares_at_the_fermi_level_percent": {"Pd 4d": 33, "Cu 3d": 27, "the rest": 39}, "states_at_the_fermi_level_per_eV_per_atom_of_its_element": {"Pd 4d": 0.16, "Cu 3d": 0.15, "Zn 3d": 0.005}}, "structure": {"cell": {"a": 4.223, "b": 12.67, "c": 5.972}, "sites": [["Pd", "4k", 0, 0, 0.2508], ["Pd", "8n", 0, 0.3335, 0.2495], ["Cu", "2b", 0.5, 0, 0], ["Cu", "4i", 0, 0.1663, 0], ["Cu", "4j", 0, 0.1685, 0.5], ["Zn", "2c", 0.5, 0, 0.5]], "relaxed_in": "r²SCAN", "starting_structure": "a calculated one from the Open Quantum Materials Database"}, "ground_state": {"method": "r²SCAN", "program": "our DFT code", "energy_above_hull_meV_per_atom": 0, "magnetic_order": "none"}, "notes_on_the_results": {"notes": ["Within 1.5 eV of the Fermi level the density of states, per eV and atom and averaged over about 0.1 eV, is highest (4.06) at −1.40 eV. It stays above half of that from −1.73 to −1.02 eV, which reaches beyond those 1.5 eV. Within 1.5 eV of the Fermi level it is lowest (0.14) at +0.85 eV."]}, "run_times": {"this_property": ["Our DFT code, r²SCAN single point with density of states (12 atoms, 486 k-points, 2,816-point k-mesh for the density of states): 56 s on 16 vCPUs (AMD EPYC)."]}}